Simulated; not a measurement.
{"formula": "CaF2", "space_group": "Fm-3m", "property": "vacancy", "of": {"defect": "Ca vacancy", "charge": 0}, "method": {"name": "r²SCAN supercell, relaxed in a fixed cell", "program": "dft", "known_error": "In 25 pure metals the vacancy's energy was 0.3 eV from the measured one on average and up to 1.1 eV off, and five vacancies other than O's in compounds with a gap were 0.2 to 1.1 eV too low; no alloy or metallic compound was checked, and of magnetic compounds only two oxides, whose O vacancies were 0.3 and 0.9 eV too high."}, "notes": ["It is in a supercell of 60 atoms that repeats every 10.2 Å.", "In the compound the chemical potential of Ca is at most its element's, and wherever it is lower, the vacancy costs less by as much.", "Only the neutral defect was calculated, though in a crystal with a gap a charged one may cost less.", "The remaining notes are on the crystal's structure and ground state.", "The gap of a halide in r²SCAN is typically 25 to 35% too narrow, by our tests."], "caution": "Some of these results are doubtful; see the notes after them.", "structure": {"cell": {"a": 5.44}, "sites": [["Ca", "4a", 0, 0, 0], ["F", "8c", 0.25, 0.25, 0.25]], "relaxed_in": "r²SCAN", "starting_structure": "a measured one from the Crystallography Open Database"}, "values": {"formation_energy_with_its_atom_put_in_its_element_eV": 15.1, "element_as": "fcc Ca (space group Fm-3m)", "change_of_net_moment_muB": 0.0}, "ground_state": {"method": "r²SCAN", "program": "dft", "energy_above_hull_meV_per_atom": 0, "magnetic_order": "none"}, "notes_on_the_results": {"notes": ["With no atom moved, it would take 15.80 eV in a run without spin, and perhaps far less with spin.", "Relaxing moves the nearest atoms: 8 F by between 1.07 Å inwards and 0.27 Å outwards. The distances that shorten by 0.4 Å or more, to under 3.6 Å, are 1 F–F from 2.72 to 1.58 Å, 1 Ca–F from 4.51 to 3.29 Å, 1 Ca–F from 4.51 to 3.43 Å, 1 F–F from 2.72 to 1.86 Å, 1 F–F from 3.85 to 2.72 Å, 1 F–F from 3.85 to 2.82 Å and 4 more, which may include new bonds.", "The crystal's gap in r²SCAN is 8.03 eV, and the vacancy leaves 2.0 electrons in it, about 0.4 eV above the valence band, and 2.0 empty states in it, about 2.2 eV above the valence band. Further filled levels lie up to about 0.2 eV above the valence band.", "Many real oxides, nitrides and halides trap a hole on one or two anions beside a cation's vacancy, and a functional without exact exchange tends to spread it. So such a vacancy's empty levels may lie much deeper in the gap, and nothing here shows that it is a shallow acceptor.", "One Ca lies 6.7 Å away, about as far as the supercell reaches, yet its bond to one F, which is 4.5 Å from the defect, goes from 2.36 to 2.50 Å. So the distortion may be that of the defect and its copies together, and a lone one's may differ. A learned potential (PET-OMat) gave DFT its first guess. It also pushed the atoms around this vacancy to look for other minima, and the lowest that it reached in that way led DFT to the form that counts. Such a search can miss a still lower one. Two further starting structures for DFT had a new bond between two of the vacancy's anions. Those gave no clearly lower form. Also relaxed: the same site from its first guess, 0.08 eV higher (its largest move is F's 0.14 Å).", "The remaining notes are on the crystal's structure and ground state.", "Only estimates put some other structures of this formula higher, so one may still be lower. They rest partly on a stored DFT result in the DFT code's r²SCAN+rVV10, shifted by a fit to the scale of the DFT code's r²SCAN, and partly on a structure that a learned potential relaxed, and DFT didn't."]}, "run_times": {"this_property": ["The learned potential PET-OMat, relaxations of a supercell with a vacancy (59 atoms, 1 defect position): 28 s on 16 vCPUs (Intel Xeon).", "r²SCAN relaxation in a fixed cell, 7 runs (2×2×2 k-mesh): from 10 s (59 atoms, 4 steps) to 80 s (59 atoms, 22 steps) on 16 vCPUs (AMD EPYC), summing to 4.3 min.", "r²SCAN single point, 14 runs (59 atoms): from 15 s to 45 s (both of those: 2×2×2 k-mesh, spin-polarised) on 16 vCPUs (AMD EPYC), summing to 7.1 min.", "r²SCAN single point, 3 runs: from 3 s (3 atoms, 160 k-points) to 25 s (59 atoms, 2×2×2 k-mesh) on 4 vCPUs (AMD EPYC), summing to 33 s.", "Together these used 3.2 vCPU-hours.", "Its runs, timed or not, include those on the perfect crystal, but not any shared ones behind its element's energy."]}}